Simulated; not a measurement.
{"series": "Ions by the loss of Cl from MoCl₅₋ₙBrₙ, in the gas", "what_changes": "the number of Cl ligands that Br replaces, n", "about": "These values are gathered from the members' own records, and the series may have further members that aren't given here. A pair of members is compared in the methods that have both. The methods disagree on it if two put it in opposite orders, each by more than any stated margin, and it's otherwise too close to tell if one is within that margin. Signs are counted likewise. A percentage is null where the mean size is within the margin. Agreement between methods doesn't show that they're right.", "quantities": [{"quantity": "the threshold at 0 K of dissociative attachment, with the electron on what is lost, in eV", "methods_and_checks": ["A threshold is the least energy that an electron has to bring for the parts at rest, with no barrier or resonance calculated, and a negative one means that the step gives out energy. Single points in PySCF, in a triple-zeta basis with diffuse functions (quadruple zeta for CCSD(T)), on ωB97X-D3(BJ) structures, with a shared spin–orbit shift and, unless the value is vertical, zero-point energy. A member may never have been made. Each ion has the lowest form that any start reached. Other isomers weren't searched for, and may lie lower. Thresholds of attachment aren't checked against measurements."], "members": [{"member": "e⁻ + MoCl5 → MoCl4 + Cl⁻", "ωB97M-V": -1.91, "PBE0-D3(BJ)": -1.67, "r²SCAN-D4": -1.49, "B2GP-PLYP-D3(BJ)": -1.49, "CCSD(T)": -1.67}, {"member": "e⁻ + MoCl4Br → MoCl3Br + Cl⁻", "ωB97M-V": -1.9, "PBE0-D3(BJ)": -1.66, "r²SCAN-D4": -1.49, "B2GP-PLYP-D3(BJ)": -1.47, "CCSD(T)": -1.66}, {"member": "e⁻ + MoCl3Br2 → MoCl2Br2 + Cl⁻", "ωB97M-V": -1.91, "PBE0-D3(BJ)": -1.67, "r²SCAN-D4": -1.52, "B2GP-PLYP-D3(BJ)": -1.46, "CCSD(T)": -1.66}, {"member": "e⁻ + MoCl2Br3 → MoClBr3 + Cl⁻", "ωB97M-V": -1.92, "PBE0-D3(BJ)": -1.68, "r²SCAN-D4": -1.56, "B2GP-PLYP-D3(BJ)": -1.47, "CCSD(T)": -1.68}, {"member": "e⁻ + MoClBr4 → MoBr4 + Cl⁻", "ωB97M-V": -1.92, "PBE0-D3(BJ)": -1.68, "r²SCAN-D4": -1.57, "B2GP-PLYP-D3(BJ)": -1.46, "CCSD(T)": -1.68}], "agreement": {"margin": 0.05, "all methods": {"on_each_member's_sign": {"agree": 5, "disagree": 0}, "on_each_pair's_order": {"agree": 0, "disagree": 0, "too_close_to_tell": 10}}, "PBE0-D3(BJ) against ωB97M-V": {"on_each_member's_sign": {"agree": 5, "disagree": 0}, "on_each_pair's_order": {"agree": 0, "disagree": 0, "too_close_to_tell": 10}, "mean_difference": 0.24, "mean_absolute_difference_as_percent_of_the_mean_size": 12.6, "mean_absolute_difference_in_changes_between_members_as_percent_of_their_mean_size": null}, "r²SCAN-D4 against ωB97M-V": {"on_each_member's_sign": {"agree": 5, "disagree": 0}, "on_each_pair's_order": {"agree": 0, "disagree": 0, "too_close_to_tell": 10}, "mean_difference": 0.386, "mean_absolute_difference_as_percent_of_the_mean_size": 20.2, "mean_absolute_difference_in_changes_between_members_as_percent_of_their_mean_size": null}, "B2GP-PLYP-D3(BJ) against ωB97M-V": {"on_each_member's_sign": {"agree": 5, "disagree": 0}, "on_each_pair's_order": {"agree": 0, "disagree": 0, "too_close_to_tell": 10}, "mean_difference": 0.442, "mean_absolute_difference_as_percent_of_the_mean_size": 23.1, "mean_absolute_difference_in_changes_between_members_as_percent_of_their_mean_size": null}, "CCSD(T) against ωB97M-V": {"on_each_member's_sign": {"agree": 5, "disagree": 0}, "on_each_pair's_order": {"agree": 0, "disagree": 0, "too_close_to_tell": 10}, "mean_difference": 0.242, "mean_absolute_difference_as_percent_of_the_mean_size": 12.7, "mean_absolute_difference_in_changes_between_members_as_percent_of_their_mean_size": null}}}, {"quantity": "the threshold at 0 K of dissociative ionisation, in eV", "methods_and_checks": ["A threshold is the least energy that an electron has to bring for the parts at rest, with no barrier or resonance calculated, and a negative one means that the step gives out energy. Single points in PySCF, in a triple-zeta basis with diffuse functions (quadruple zeta for CCSD(T)), on ωB97X-D3(BJ) structures, with a shared spin–orbit shift and, unless the value is vertical, zero-point energy. A member may never have been made. Each ion has the lowest form that any start reached. Other isomers weren't searched for, and may lie lower. The check that follows covers only the members that are marked as within it. On 16 measured thresholds of dissociative ionisation (of halomethanes, three hydrides and three carbonyls), ωB97M-V is off by a mean of 0.25 eV (2.1%), which passes the limit of 3% that was set beforehand, as do its trends."], "members": [{"member": "e⁻ + MoCl5 → MoCl4⁺ + Cl + 2 e⁻", "ωB97M-V": 10.65, "PBE0-D3(BJ)": 10.66, "r²SCAN-D4": 10.69, "B2GP-PLYP-D3(BJ)": 10.62, "CCSD(T)": 10.65}, {"member": "e⁻ + MoCl4Br → MoCl3Br⁺ + Cl + 2 e⁻", "ωB97M-V": 10.56, "PBE0-D3(BJ)": 10.55, "r²SCAN-D4": 10.57, "B2GP-PLYP-D3(BJ)": 10.5, "CCSD(T)": 10.53}, {"member": "e⁻ + MoCl3Br2 → MoCl2Br2⁺ + Cl + 2 e⁻", "ωB97M-V": 10.47, "PBE0-D3(BJ)": 10.44, "r²SCAN-D4": 10.45, "B2GP-PLYP-D3(BJ)": 10.37, "CCSD(T)": 10.43}, {"member": "e⁻ + MoCl2Br3 → MoClBr3⁺ + Cl + 2 e⁻", "ωB97M-V": 10.37, "PBE0-D3(BJ)": 10.33, "r²SCAN-D4": 10.32, "B2GP-PLYP-D3(BJ)": 10.25, "CCSD(T)": 10.32}, {"member": "e⁻ + MoClBr4 → MoBr4⁺ + Cl + 2 e⁻", "ωB97M-V": 10.3, "PBE0-D3(BJ)": 10.25, "r²SCAN-D4": 10.23, "B2GP-PLYP-D3(BJ)": 10.15, "CCSD(T)": 10.24}], "agreement": {"margin": 0.05, "all methods": {"on_each_member's_sign": {"agree": 5, "disagree": 0}, "on_each_pair's_order": {"agree": 10, "disagree": 0}}, "PBE0-D3(BJ) against ωB97M-V": {"on_each_member's_sign": {"agree": 5, "disagree": 0}, "on_each_pair's_order": {"agree": 10, "disagree": 0}, "mean_difference": -0.024, "mean_absolute_difference_as_percent_of_the_mean_size": 0.3, "mean_absolute_difference_in_changes_between_members_as_percent_of_their_mean_size": 16.9}, "r²SCAN-D4 against ωB97M-V": {"on_each_member's_sign": {"agree": 5, "disagree": 0}, "on_each_pair's_order": {"agree": 10, "disagree": 0}, "mean_difference": -0.018, "mean_absolute_difference_as_percent_of_the_mean_size": 0.4, "mean_absolute_difference_in_changes_between_members_as_percent_of_their_mean_size": 31.5}, "B2GP-PLYP-D3(BJ) against ωB97M-V": {"on_each_member's_sign": {"agree": 5, "disagree": 0}, "on_each_pair's_order": {"agree": 10, "disagree": 0}, "mean_difference": -0.092, "mean_absolute_difference_as_percent_of_the_mean_size": 0.9, "mean_absolute_difference_in_changes_between_members_as_percent_of_their_mean_size": 33.7}, "CCSD(T) against ωB97M-V": {"on_each_member's_sign": {"agree": 5, "disagree": 0}, "on_each_pair's_order": {"agree": 10, "disagree": 0}, "mean_difference": -0.036, "mean_absolute_difference_as_percent_of_the_mean_size": 0.3, "mean_absolute_difference_in_changes_between_members_as_percent_of_their_mean_size": 15.7}}}, {"quantity": "the threshold at 0 K of dissociative attachment, with the electron on what remains, in eV", "methods_and_checks": ["A threshold is the least energy that an electron has to bring for the parts at rest, with no barrier or resonance calculated, and a negative one means that the step gives out energy. Single points in PySCF, in a triple-zeta basis with diffuse functions (quadruple zeta for CCSD(T)), on ωB97X-D3(BJ) structures, with a shared spin–orbit shift and, unless the value is vertical, zero-point energy. A member may never have been made. Each ion has the lowest form that any start reached. Other isomers weren't searched for, and may lie lower. Thresholds of attachment aren't checked against measurements."], "members": [{"member": "e⁻ + MoCl5 → MoCl4⁻ + Cl", "note": "CCSD(T) is unsure, since its triples move it by 0.87 eV for this value.", "ωB97M-V": -1.24, "PBE0-D3(BJ)": -0.84, "r²SCAN-D4": -0.43, "B2GP-PLYP-D3(BJ)": -0.65, "CCSD(T)": -0.98}, {"member": "e⁻ + MoCl4Br → MoCl3Br⁻ + Cl", "note": "CCSD(T) is unsure, since its triples move it by 0.90 eV for this value.", "ωB97M-V": -1.27, "PBE0-D3(BJ)": -0.85, "r²SCAN-D4": -0.47, "B2GP-PLYP-D3(BJ)": -0.62, "CCSD(T)": -0.98}, {"member": "e⁻ + MoCl3Br2 → MoCl2Br2⁻ + Cl", "note": "CCSD(T) is unsure, since its triples move it by 0.90 eV for this value.", "ωB97M-V": -1.33, "PBE0-D3(BJ)": -0.91, "r²SCAN-D4": -0.55, "B2GP-PLYP-D3(BJ)": -0.63, "CCSD(T)": -1.02}, {"member": "e⁻ + MoCl2Br3 → MoClBr3⁻ + Cl", "note": "CCSD(T) is unsure, since its triples move it by 0.90 eV for this value.", "ωB97M-V": -1.37, "PBE0-D3(BJ)": -0.94, "r²SCAN-D4": -0.59, "B2GP-PLYP-D3(BJ)": -0.63, "CCSD(T)": -1.05}, {"member": "e⁻ + MoClBr4 → MoBr4⁻ + Cl", "note": "CCSD(T) is unsure, since its triples move it by 0.90 eV for this value.", "ωB97M-V": -1.39, "PBE0-D3(BJ)": -0.96, "r²SCAN-D4": -0.62, "B2GP-PLYP-D3(BJ)": -0.62, "CCSD(T)": -1.07}], "agreement": {"margin": 0.05, "all methods": {"on_each_member's_sign": {"agree": 5, "disagree": 0}, "on_each_pair's_order": {"agree": 0, "disagree": 0, "too_close_to_tell": 10}}, "PBE0-D3(BJ) against ωB97M-V": {"on_each_member's_sign": {"agree": 5, "disagree": 0}, "on_each_pair's_order": {"agree": 6, "disagree": 0, "too_close_to_tell": 4}, "mean_difference": 0.42, "mean_absolute_difference_as_percent_of_the_mean_size": 31.8, "mean_absolute_difference_in_changes_between_members_as_percent_of_their_mean_size": 17.5}, "r²SCAN-D4 against ωB97M-V": {"on_each_member's_sign": {"agree": 5, "disagree": 0}, "on_each_pair's_order": {"agree": 7, "disagree": 0, "too_close_to_tell": 3}, "mean_difference": 0.788, "mean_absolute_difference_as_percent_of_the_mean_size": 59.7, "mean_absolute_difference_in_changes_between_members_as_percent_of_their_mean_size": 25.0}, "B2GP-PLYP-D3(BJ) against ωB97M-V": {"on_each_member's_sign": {"agree": 5, "disagree": 0}, "on_each_pair's_order": {"agree": 0, "disagree": 0, "too_close_to_tell": 10}, "mean_difference": 0.69, "mean_absolute_difference_as_percent_of_the_mean_size": 52.3, "mean_absolute_difference_in_changes_between_members_as_percent_of_their_mean_size": 112.5}, "CCSD(T) against ωB97M-V": {"on_each_member's_sign": {"agree": 5, "disagree": 0}, "on_each_pair's_order": {"agree": 4, "disagree": 0, "too_close_to_tell": 6}, "mean_difference": 0.3, "mean_absolute_difference_as_percent_of_the_mean_size": 22.7, "mean_absolute_difference_in_changes_between_members_as_percent_of_their_mean_size": 37.5}}}]}